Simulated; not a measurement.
{"property": "core-level binding energies and their shifts (XPS)", "surface": "Si(100)-(2×1), with one OH and one H on each dimer, and every OH on the same side of the row", "species": "Zr(NMe2)4 (tetrakis(dimethylamido)zirconium), after a reaction on the surface. It has become C8H25N4Zr (with H from the slab, bonded to the surface's O). Within the slab 1 O–H bond opened.", "series": ["Core levels of the products of the adsorption of compounds of Zr on Si(100)-(2×1), with one OH and one H on each dimer, and every OH on the same side of the row, changing the ligands", "Core levels of the products of the adsorption of the compounds M(NMe2)4 on Si(100)-(2×1), with one OH and one H on each dimer, and every OH on the same side of the row, changing the central atom M", "Core levels of the products of the adsorption of Zr(NMe2)4 on the hydroxylated (100) faces of Si and Ge, changing the share of Ge", "Core levels of the products of the adsorption of Zr(NMe2)4 on Si(100), changing how the surface is ended"], "slab": "The slab was cut from the bulk crystal, with 7 atomic layers and an H-capped back. The lowest 2 layers and their H are held. The best arrangements from annealing with the learned potential PET-MAD-S were at most 0.01 eV lower in DFT. Here its cell has 56 Si, 48 H, 4 O, Zr, 8 C and 4 N in all, on 1.18 nm², which makes 0.85 of the added species per nm². The clean face is metastable, as a rearranged form of a slab of 84 atoms lies about 0.8 eV lower in r²SCAN+rVV10.", "definition": "A binding energy is the energy that takes one electron out of that atom's core shell, with the other electrons relaxed and the nuclei held, as in the main line of an X-ray photoelectron spectrum (XPS). It counts from the clean face's vacuum level, with the substrate's own lines held where they are on the clean face, as spectra are aligned in practice. A measured spectrum counts from the sample's Fermi level, and so lies several eV lower, so it's the distances between the lines here, the substrate's included, that compare with one. A shift is this line less the other, so that a positive one is a higher binding energy. Its initial-state part is the change in the depth of the shell's Kohn–Sham level without a hole, and its final-state part is the rest, which is negative where the hole is better screened. Satellites, multiplets and vibrations are left out.", "method": "Plane-wave PAW DFT in VASP 6.6.1, in r²SCAN, HSE06 and PBEsol, all on that one structure, with a cutoff of 450 eV, real-space projectors, Gaussian smearing of 0.05 eV, a shifted 2×2 mesh, and the Coulomb kernel cut off across the vacuum. The PAW files are Si_GW, H, O, Zr_sv, C and N_GW. Each energy is the difference of two self-consistent total energies, with and without the hole (ΔSCF). The hole is spherical and has no spin, and the rest of the core is frozen. The runs have no spin. The electron leaves the slab. Our own classical correction turns the thin slab, with a hole in every cell, into a thick solid with one hole. It treats the hole as a charge in a layered dielectric (after Komsa and Pasquarello, Phys. Rev. Lett. 110, 095505, 2013), whose permittivity is the slab's own answer to a field in r²SCAN. With a hole the bands' fillings are held, with few or no empty bands, so VASP's warnings of too few bands and of their order are expected. The energy is minimised until a step gains under 3 meV, or for at most 16 steps (twice, if those still gain over 30), in PBEsol from the ground state's orbitals, and then in each other functional from the last one's. That aims at the state which grows out of the ground state, though where the hole pulls an empty level down, electrons can drift into it. HSE06 took one point of that mesh, plus r²SCAN's change from there to the whole mesh. Charges are Bader's, from critic2, and count the hole's own. They're only a rough guide to a shift, since a hole makes its atom's basin swell, and the border between two atoms of one element moves easily. So a species' gain of Bader electrons overstates what the hole draws from the slab, most of all where its atom is bonded to the surface. A bond here is a distance within about 0.4 Å of the sum of two covalent radii.", "scale": "The calculation gives only differences, so each functional is made to match one measured line of each element, which no shift depends on: Zr 3d5/2 at 178.8 eV from the Fermi level in zirconium (as given by the X-Ray Data Booklet), with HSE06 made to match r²SCAN on ZrCl4 gas instead; N 1s at 405.52 eV in NH3 gas (as given by Jana and Herbert, 2023); C 1s at 290.84 eV in CH4 gas (as given by Wang and Chong, 2025); O 1s at 539.9 eV in H2O gas (as given by Ozaki et al., 2016); Si 2p3/2 at 107.1 eV in SiH4 gas (our estimate from the 107.3 eV that Ozaki et al., 2016 give for Si 2p, which we take for the doublet's centre). ", "known_errors": "Our lab check was on bare and ended faces of Si, Ge, diamond and SiC, small organic molecules on Si and Ge, and bare III–V faces. r²SCAN missed 31 measured shifts between two lines of one element in one sample by 0.12 eV on average, or 25% of their mean size (HSE06 by 0.12 eV and PBEsol by 0.14 eV), and by 0.6 at most, and had the right sign in 24 of the 25 of 0.2 eV or more. It missed 6 distances between lines of unlike elements by 0.17 eV on average, or 0.06% (HSE06 by 0.16 eV and PBEsol by 0.24 eV), and by 0.3 at most. In a change of those from one species or surface to another it missed by 0.23 eV, or 25% of the changes' mean size. That met our own marks. It had no case like this one, with such a species on this sort of substrate, so these values' errors may be larger. A transition metal's own line in a compound is less sure: r²SCAN missed 6 measured shifts of Ti, Cr, Fe and Co between gases by 0.45 eV on average, or 18% (HSE06 by 0.30 eV). The scale of Zr is set in a metallic crystal, and carries over to other materials less well. On such scales r²SCAN's binding energies of gases were off from measurements by -0.1 to +0.1 eV for Sn, -1.2 to -0.3 eV for Ti, -1.1 to -0.3 eV for Cr, +0.3 to +0.4 eV for Fe and +0.2 to +0.9 eV for Co (at most 0.3%), and no other element was tested. A distance between such a line and another element's has that error too, and shifts between like compounds should be surer. On the molecules by which we chose the PAW files, r²SCAN's shifts differed on average from those of all-electron PySCF, whose whole core relaxes, by 0.05 eV for Zr (2%; 4 molecules; 0.05 eV in the final-state part alone), 0.04 eV for N (1%; 8 molecules; 0.02 eV in the final-state part alone), 0.05 eV for C (1%; 10 molecules; 0.03 eV in the final-state part alone), 0.03 eV for O (2%; 8 molecules; 0.05 eV in the final-state part alone) and 0.18 eV for Si (7%; 6 molecules; 0.11 eV in the final-state part alone). In tests on a few insulators and semiconductors, a line moved by 0.03 eV on average and 0.16 at most with the holes twice as far apart, at the same coverage (21 holes, in PBEsol); by 0.03 eV on average and 0.10 at most with a thicker slab (9 holes, in PBEsol); by 0.01 eV on average and 0.08 at most with a finer k-mesh (15 holes, in PBEsol); by 0.03 eV on average and 0.13 at most with a cutoff of 600 eV and exact projectors (9 holes, in r²SCAN). No shift of a surface species from a free molecule was checked against measurements, and such a one also has the error of the face's vacuum level. The lines are for this coverage, and include the field of the species in the other cells. In three PBEsol tests outside metals, a quarter of the coverage moved a line by 0.14 to 0.37 eV, or 14 to 27% of the species' change to the vacuum level. A line also depends on its structure: bonds 0.02 Å shorter moved one molecule's Hf 4f by 0.22 eV.", "substrate": {"about": "Its own lines are of a hole on one atom near the clean slab's middle, which is only 6 Å under its outermost atoms, moved by their initial-state shifts to the mean of that element's atoms there.", "binding_energy_eV": {"Si 2p3/2": {"r²SCAN": 103.57, "HSE06": 103.68, "PBEsol": 103.71}}, "standard_deviation_of_those_atoms'_levels_in_r²SCAN_eV": {"Si": 0.15}, "electronic_permittivity_in_the_slab's_middle_in_r²SCAN": 11.4, "change_of_the_vacuum_level_from_the_clean_face's_in_r²SCAN_eV": -0.58}, "lines": [{"line": "Zr 3d5/2", "atom": "Zr1", "which_is": "Zr in C8H25N4Zr, bonded to 4 N, and to O of the surface", "atoms_like_it_with_itself": 1, "bond_lengths_ang": {"N": [2.05, 2.06, 2.17, 2.46], "surface O": [1.99]}, "height_over_the_clean_face's_outermost_heavy_atom_ang": 2.0, "doubt": "Its energy was slow to settle, probably as electrons drifted into a level that the hole pulls down. So every functional's value may include some or all of that transfer, and a measured line may be split, or lie higher. ", "binding_energy_eV": {"r²SCAN": 185.1, "HSE06": 185.12, "PBEsol": 184.76}, "shifts": [{"from": "free Zr(NMe2)4's Zr bonded to 4 N", "eV": {"r²SCAN": -0.12, "HSE06": -0.1, "PBEsol": -0.17}, "initial-state_part_in_r²SCAN_eV": 0.93, "final-state_part_in_r²SCAN_eV": -1.05}], "in_r²SCAN": {"bader_charge_without_and_with_the_hole_e": [2.45, 2.38], "species'_gain_of_bader_electrons_with_the_hole": 0.28, "correction_for_the_hole's_images_already_included_eV": 3.29}}, {"line": "N 1s", "atom": "N2", "which_is": "N in C8H25N4Zr, bonded to H, 2 C and Zr", "atoms_like_it_with_itself": 1, "bond_lengths_ang": {"H": [1.02], "C": [1.47, 1.47], "Zr": [2.46]}, "hydrogen_bonds": ["donated to O, 2.10 Å from the H"], "height_over_the_clean_face's_outermost_heavy_atom_ang": 1.9, "binding_energy_eV": {"r²SCAN": 404.29, "HSE06": 404.39, "PBEsol": 404.31}, "shifts": [{"from": "free Zr(NMe2)4's N bonded to 2 C and Zr", "eV": {"r²SCAN": 1.45, "HSE06": 1.51, "PBEsol": 1.3}, "initial-state_part_in_r²SCAN_eV": 1.86, "final-state_part_in_r²SCAN_eV": -0.41}], "in_r²SCAN": {"bader_charge_without_and_with_the_hole_e": [-1.21, -1.22], "species'_gain_of_bader_electrons_with_the_hole": 0.1, "correction_for_the_hole's_images_already_included_eV": 3.27}}, {"line": "C 1s", "atom": "C3", "which_is": "C in C8H25N4Zr, bonded to 3 H and N", "atoms_like_it_with_itself": 8, "bond_lengths_ang": {"H": [1.1, 1.1, 1.1], "N": [1.45]}, "height_over_the_clean_face's_outermost_heavy_atom_ang": 1.9, "binding_energy_eV": {"r²SCAN": 290.14, "HSE06": 290.17, "PBEsol": 290.08}, "shifts": [{"from": "free Zr(NMe2)4's C bonded to 3 H and N (the mean of 8 such atoms, at 290.89 eV in r²SCAN, which lie from 290.81 to 290.98)", "eV": {"r²SCAN": -0.76, "HSE06": -0.75, "PBEsol": -0.79}, "initial-state_part_in_r²SCAN_eV": 0.49, "final-state_part_in_r²SCAN_eV": -1.25}], "in_r²SCAN": {"bader_charge_without_and_with_the_hole_e": [0.38, -0.75], "species'_gain_of_bader_electrons_with_the_hole": 0.09, "range_of_the_like_atoms'_initial-state_shifts_from_this_one_eV": [-0.32, 0.27], "correction_for_the_hole's_images_already_included_eV": 3.27}}, {"line": "N 1s", "atom": "N4", "which_is": "N in C8H25N4Zr, bonded to 2 C and Zr", "atoms_like_it_with_itself": 3, "bond_lengths_ang": {"C": [1.44, 1.44], "Zr": [2.06]}, "height_over_the_clean_face's_outermost_heavy_atom_ang": 3.2, "binding_energy_eV": {"r²SCAN": 402.36, "HSE06": 402.41, "PBEsol": 402.51}, "shifts": [{"from": "free Zr(NMe2)4's N bonded to 2 C and Zr", "eV": {"r²SCAN": -0.48, "HSE06": -0.46, "PBEsol": -0.51}, "initial-state_part_in_r²SCAN_eV": 0.48, "final-state_part_in_r²SCAN_eV": -0.96}], "in_r²SCAN": {"bader_charge_without_and_with_the_hole_e": [-1.31, -1.21], "species'_gain_of_bader_electrons_with_the_hole": 0.14, "range_of_the_like_atoms'_initial-state_shifts_from_this_one_eV": [-0.17, 0.08], "correction_for_the_hole's_images_already_included_eV": 3.44}}, {"line": "O 1s", "atom": "O5", "which_is": "surface O bonded to Si, and to Zr of the species", "atoms_like_it_with_itself": 1, "bond_lengths_ang": {"Si": [1.63], "species Zr": [1.99]}, "height_over_the_clean_face's_outermost_heavy_atom_ang": 0.0, "binding_energy_eV": {"r²SCAN": 534.91, "HSE06": 534.88, "PBEsol": 534.96}, "in_r²SCAN": {"bader_charge_without_and_with_the_hole_e": [-1.5, -0.89], "correction_for_the_hole's_images_already_included_eV": 3.02}}], "agreement_of_the_functionals": {"shifts_whose_sign_they_agree_on": 4, "shifts_whose_sign_they_disagree_on": 0, "their_mean_span": "0.09 eV, or 13% of the shifts' mean size"}, "clean_face's_top_atoms'_binding_energies_in_r²SCAN_eV": ["O bonded to H and Si, 0.0 Å deep: 536.60"], "structure": {"about": "In Å, with z along the outward normal. The atoms with lines are numbered, and the rest of the species and the slab's nearest atoms follow.", "cell_ang": [[10.872, 0.0, 0.0], [0.0, 10.872, 0.0], [0.0, 0.0, 26.0]], "atoms": ["Zr1 0.00 0.00 0.00", "N2 0.94 2.27 -0.10", "C3 -2.82 0.98 -0.12", "N4 1.63 -0.37 1.20", "O5 0.38 0.08 -1.95", "H 1.85 2.23 -0.58", "C -1.86 -2.40 1.09", "N -0.82 -2.00 0.16", "C 0.14 -3.08 0.01", "H -2.36 -3.32 0.76", "H -1.46 -2.60 2.10", "H -2.62 -1.62 1.18", "H 0.66 -3.30 0.96", "H 0.91 -2.83 -0.73", "H -0.34 -4.01 -0.32", "C -2.06 1.09 2.16", "N -1.70 0.83 0.79", "H -2.88 0.44 2.50", "H -1.20 0.91 2.82", "H -2.38 2.13 2.31", "H -2.52 0.76 -1.15", "H -3.22 2.01 -0.12", "H -3.65 0.31 0.13", "C 3.00 -0.16 0.80", "C 1.52 -0.96 2.52", "H 3.05 0.23 -0.22", "H 3.57 -1.10 0.81", "H 3.52 0.54 1.46", "H 0.47 -1.17 2.76", "H 2.07 -1.91 2.59", "H 1.92 -0.30 3.30", "C 1.15 2.88 1.21", "C 0.10 3.13 -0.94", "H 1.81 2.25 1.81", "H 1.57 3.89 1.13", "H 0.19 2.95 1.72", "H 0.00 2.70 -1.93", "H -0.90 3.20 -0.49", "H 0.51 4.14 -1.03", "Si 0.82 -0.22 -3.49", "H -1.74 -2.25 -1.23", "O 3.20 3.03 -1.96", "H 0.25 5.87 -2.20", "H -2.57 3.23 -2.15", "H 2.93 -2.28 -2.15", "H 3.76 3.76 -1.64", "O -2.40 -2.56 -1.95", "H 5.63 0.47 -2.13", "Si -0.17 6.27 -3.57", "Si -0.96 -1.12 -4.75", "Si 2.56 -1.90 -3.55", "Si 1.75 1.61 -4.69", "Si 3.58 2.56 -3.53", "Si -2.91 3.57 -3.57", "H -4.63 -4.56 -1.56", "Si -1.09 4.48 -4.77"]}, "run_times": ["the ground state of a slab in VASP, in PBEsol and then r²SCAN, with its answer to a field (121 atoms): 531 s on 16 vCPUs (AMD EPYC).", "the ground state of a slab in VASP, in PBEsol and then r²SCAN and then HSE06 (121 atoms): 857 s on 16 vCPUs (AMD EPYC).", "a core hole of a slab in VASP, in PBEsol and then r²SCAN, 5 runs (121 atoms): 300 to 1,998 s each on 16 vCPUs (AMD EPYC, Intel Xeon).", "a core hole of a slab in VASP, in PBEsol and then r²SCAN and then HSE06, 5 runs (121 atoms): 497 to 1,014 s each on 16 vCPUs (AMD EPYC, Intel Xeon)."]}